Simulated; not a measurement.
{"formula": "TlHgZrF7", "space_group": "Cmcm", "property": "electric field gradients and quadrupole couplings", "method": {"name": "r²SCAN", "program": "dft", "known_error": "These runs use's own PAW data, which differ from the ground state's."}, "notes": ["The gradients are for atoms at rest. Vzz is the tensor's principal value of largest size. A coupling is the size of eQVzz/h, for the isotope's tabulated quadrupole moment Q (Stone, IAEA, INDC(NDS)-0833, 2021). A site's number counts its element's sites in the structure's order.", "Spin–orbit coupling is left out, which can move the gradients at and beside Tl and Hg. In our tests it moved some heavy elements' by next to nothing, and Bi's in Bi₂Se₃ by over half.", "We haven't compared a gradient at Tl and Hg with measurement, so the known error doesn't cover it.", "The remaining notes are on the crystal's structure and ground state.", "The gap of a halide in r²SCAN is typically 25 to 35% too narrow, by our tests.", "With spin–orbit coupling a gap in r²SCAN is usually too narrow, so it needn't be nearer the real one than the gap without."], "caution": "Some of these results are doubtful; see the notes after them.", "structure": {"cell": {"a": 6.909, "b": 11.154, "c": 8.723}, "sites": [["Tl", "4a", 0, 0, 0], ["Hg", "4c", 0, 0.3101, 0.25], ["Zr", "4c", 0, 0.697, 0.25], ["F", "4c", 0, 0.5149, 0.25], ["F", "8f", 0, 0.2881, 0.5204], ["F", "8g", 0.1759, 0.8535, 0.25], ["F", "8g", 0.2084, 0.1436, 0.25]], "relaxed_in": "r²SCAN", "starting_structure": "a calculated one from the Open Quantum Materials Database"}, "values": {"sites": {"Tl": {"Vzz_1e21_V_per_m2": -6.04, "asymmetry": 0.78}, "Hg": {"Vzz_1e21_V_per_m2": 15.1, "asymmetry": 0.51, "Vzz_axis": "along c (towards a neighbouring F)", "isotope": "201Hg", "quadrupole_coupling_size_MHz": 142, "highest_NQR_line_MHz": 73.8}, "Zr": {"Vzz_1e21_V_per_m2": 1.44, "asymmetry": 0.89, "isotope": "91Zr", "quadrupole_coupling_size_MHz": 6.13, "highest_NQR_line_MHz": 1.65}, "F1": {"Vzz_1e21_V_per_m2": 9.75, "asymmetry": 0.65}, "F2": {"Vzz_1e21_V_per_m2": 5.81, "asymmetry": 0.11}, "F3": {"Vzz_1e21_V_per_m2": 5.31, "asymmetry": 0.21}, "F4": {"Vzz_1e21_V_per_m2": 4.71, "asymmetry": 0.04}}}, "ground_state": {"method": "r²SCAN", "program": "dft", "energy_above_hull_meV_per_atom": 14, "magnetic_order": "none"}, "notes_on_the_results": {"notes": ["Where the asymmetry is near 1, Vzz's sign and axis say little."]}, "run_times": {"this_property": ["r²SCAN single point with electric field gradients (20 atoms, 144 k-points): 42 s on 4 vCPUs (Intel Xeon)."]}}